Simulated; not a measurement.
{"material": "amorphous Co₄₈Fe₃₀Nb₁₁P₁₁", "nominal_atomic_percent": {"Co": 48.0, "Fe": 30.0, "Nb": 11.0, "P": 11.0}, "how_its_cells_were_made": "The learned potential PET-OMat-S 1.0 cooled 4 melts of about 100 atoms (starting temperature 1800 to 2000 K) at 20 to 22 K/ps, with its pressure corrected to DFT's, to 45% of their starting temperature, and then to 300 K in a few ps. VASP, in r²SCAN at one k-point, with collinear spin from a ferromagnetic start, then relaxed each glass's atoms and volume at 0 K. So fast a quench leaves more disorder than a real glass has, and the composition may really crystallise or unmix.", "cell": "Number 3 of 4. One cell's values scatter about the glass's.", "atoms_in_the_cell": {"Co": 48, "Fe": 30, "Nb": 11, "P": 11}, "structure": {"method": "A learned potential's quench, relaxed in r²SCAN by VASP.", "cubic_cell_side_angstrom": 10.643, "positions_angstrom": {"Co": [[3.62, 9.33, 4.34], [0.55, 3.32, 1.01], [9.22, 8.83, 6.84], [4.5, 0.21, 8.35], [0.31, 7.7, 5.2], [4.26, 5.88, 4.48], [1.56, 7.23, 1.09], [9.83, 6.1, 4.02], [0.71, 9.63, 0.64], [4.42, 0.89, 1.54], [7.05, 0.89, 2.53], [3.9, 1.91, 9.93], [4.69, 2.99, 7.44], [5.07, 9.86, 6.22], [0.09, 1.97, 8.28], [9.49, 3.65, 10.29], [1.15, 5.13, 2.84], [8.49, 5.83, 9.69], [1.12, 2.68, 3.14], [2.38, 7.36, 3.68], [1.47, 8.06, 9.59], [5.75, 2.88, 0.99], [0.31, 5.58, 9.38], [1.84, 1.14, 1.31], [3.19, 7.68, 5.99], [7.29, 9.64, 5.48], [8.48, 1.74, 9.11], [1.45, 9.67, 4.69], [8.98, 0.78, 6.71], [0.01, 4.07, 4.83], [3.13, 5.99, 9.88], [0.53, 10.63, 6.93], [7.17, 3.8, 9.58], [9.1, 2.1, 4.4], [5.43, 10.42, 3.8], [5.28, 5.56, 0.8], [5.14, 4.46, 2.76], [10.34, 1.23, 10.63], [4.21, 7.76, 0.31], [7.22, 8.79, 3.29], [9.16, 4.23, 8.06], [4.96, 7.59, 2.59], [5.68, 6.46, 9.28], [2.92, 1.0, 3.53], [5.79, 8.9, 9.55], [8.09, 4.46, 5.4], [9.83, 5.72, 1.25], [7.27, 2.76, 7.27]], "Fe": [[4.98, 2.17, 3.37], [2.49, 1.76, 7.75], [9.85, 7.76, 0.09], [0.35, 8.24, 2.76], [5.5, 7.96, 4.8], [1.96, 10.48, 9.32], [7.93, 7.85, 8.66], [9.83, 1.55, 2.33], [8.18, 7.34, 5.39], [3.02, 3.74, 4.05], [7.2, 3.19, 3.17], [7.54, 4.66, 1.06], [9.42, 3.96, 2.76], [1.74, 5.68, 5.27], [1.96, 6.21, 7.7], [6.96, 5.27, 7.68], [4.05, 1.51, 5.6], [0.78, 4.04, 7.19], [3.31, 5.96, 2.08], [4.29, 5.58, 7.3], [6.3, 0.67, 10.58], [1.2, 8.51, 7.2], [4.84, 4.17, 9.56], [6.08, 7.76, 7.18], [2.82, 10.29, 6.6], [5.53, 3.81, 5.28], [8.09, 2.19, 0.85], [2.45, 3.93, 8.91], [9.92, 6.01, 6.64], [5.84, 9.53, 1.47]], "Nb": [[7.08, 5.93, 3.33], [6.85, 1.47, 5.25], [1.13, 1.75, 5.41], [9.03, 9.9, 1.56], [9.92, 10.0, 9.06], [9.51, 10.18, 4.51], [7.13, 7.38, 0.77], [3.68, 8.32, 8.38], [3.18, 3.36, 1.35], [7.05, 10.43, 7.9], [2.92, 9.32, 1.88]], "P": [[0.76, 10.62, 2.82], [9.48, 2.87, 6.41], [8.9, 7.54, 2.56], [1.63, 2.09, 10.0], [6.0, 2.0, 8.87], [7.73, 9.59, 10.21], [1.51, 5.16, 0.53], [6.23, 5.97, 5.68], [10.22, 7.43, 8.44], [4.15, 10.12, 10.42], [2.89, 3.64, 6.34]]}}, "density": {"method": "The volume that VASP's r²SCAN gave after the learned potential's quench.", "known_error": "Against 31 measured amorphous metals it was 3% high on average, and its root-mean-square error in a change was 9%.", "g_per_cm3": 8.08}}